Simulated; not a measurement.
{"what": "Modifying a surface, as before an etch: added HF, on bare GaAs(110)", "coverage": "12 HF molecules in the cell, which is 8.9 per nm², or 2 for each (1×1) cell of the unreconstructed face", "series": "The coverage changes, through 1, 3, 6, 9 and 12 in the cell.", "method": "Plane-wave PAW DFT in our DFT code, with a smooth cutoff centred on 570 eV, a Γ-centred 3×3 mesh, a dipole correction, and Gaussian smearing of 0.02 eV, extrapolated to zero. Slabs and gases were relaxed in r²SCAN+rVV10. RPBE, rev-vdW-DF2 and HSE06 are single points on the r²SCAN+rVV10 structures and lattice, and of those only rev-vdW-DF2 has dispersion. The cell keeps the untreated lattice, so a modified layer can be strained. Energies have no zero-point, thermal or spin–orbit terms, and none is a barrier. Each slab's energy had a search for lower electronic states, spin-polarised ones included (a lighter one in HSE06). Each gas is the lowest of a few shapes, in each functional's own lowest spin, which needn't be the measured ground state.", "starting_surface": "Ga₃₀As₃₀, over 135.3 Å². The slab was cut from the bulk crystal, with 5 atomic layers and a bare, relaxed back. The lowest 2 are held.", "search": "Basin hopping with short anneals, on the learned potentials PET-MAD-XS and PET-MAD-S (1.6), which have no spin, tried 23,306 structures, with the added atoms on the surface, in its bonds and beneath it. The lowest structures on like materials and with other added elements were also tried here, first on a learned potential. The surface's own atoms could move, but none was added or lost. A structure didn't count if a molecule had come off (but for a hydride that hydrogen bonds hold), if two like added atoms had bonded, if one lay among the held atoms, or if it stood over 6 Å above the starting top. DFT calculated 16 of them and relaxed 14, with PET-MAD-S choosing the optimiser's steps. The lowest in this cell needn't be the real surface's form, nor one that it can reach.", "known_errors": "This kind's check against measurements passed for structures, and missed for energies and levels. In r²SCAN+rVV10, 25 bond lengths of adatoms on metals, Si and Ge were off by a mean 1.3% (0.03 Å), and the commonest site was right in all 30 layers, though for I on Ni(100) the lowest structure was a rebuilt one, and not the measured overlayer. It overbound H, O, Cl and I on metals by a mean 12% of the bond to the free atom (0.41 eV in 14 cases, against a mark of 8%), and by 28% in the four with a halogen. On those 14, rev-vdW-DF2 erred by 12% and RPBE by 5%. They take the lowest calculated coverage, which can be below the measured one. In r²SCAN+rVV10, eight changes of a work function, ionisation energy or electron affinity were off by a mean 38% (0.51 eV, against a mark of 25%), and 11 of 12 measured signs were right. The largest error was 87% (2.6 eV), for O on diamond, where the search found a rebuilt layer that the real surface needn't have. No binding energy was checked on a semiconductor. Against nine measured enthalpies of reactions among main-group gases, the bare electronic energies were off by a mean 2% (0.16 eV) in r²SCAN+rVV10, 8% in RPBE, 5% in rev-vdW-DF2 and 2% in HSE06. Against four of tungsten's fluorides, which also lack spin–orbit coupling, r²SCAN+rVV10 overbound by a mean 7% (0.9 eV). Removal energies haven't been checked against measurements, and aren't etch rates. They can jump by several eV between coverages, with how well the hole heals. Of about 1,600 whose remaining atoms another calculation also reached, a fifth were over 10% lower with the rest in its lowest known form. RPBE's removal energies can be far below the others'. In one test each on Si, TiN and HfO₂, relaxing the slabs in RPBE at its own volume raised them by 1, 5 and 19% (up to 0.65 eV), which closed under a fifth of that difference. A second search, twice as hard and from another seed, ended over 0.05 eV a cell above or below the first in 3 of 78 plain overlayers, and in 33 of 76 rebuilt layers. Those 33 differed by a median 3% of the mean reaction energy (0.04 eV), and four by over 10%. On the same structures and one k-point, VASP differed from our DFT code by a mean 0.7% in both 173 reaction energies (0.01 eV) and 100 removal energies (0.03 eV).", "lowest_structure_in_r²SCAN+rVV10": "The added atoms lie on the surface, and break none of its back bonds. Still whole: 8 of the 12 HF.", "reaction_energies_eV (negative is downhill)": [{"reaction": "HF(g) → HF(surface, split or whole)", "mean_from_the_starting_surface": {"r²SCAN+rVV10": -0.83, "RPBE": -0.42, "rev-vdW-DF2": -0.69, "HSE06": -0.63}, "methods_on_its_sign": "they agree", "mean_from_9_to_12_in_the_cell": {"r²SCAN+rVV10": -0.57, "RPBE": -0.28, "rev-vdW-DF2": -0.58, "HSE06": -0.41}}], "taking_off_an_atom": {"about": "The energy to take one atom of the surface into the gas, alone or with ligands from within 5 Å. PET-MAD-S ranked up to 12 unlike atoms that have enough within that reach, mostly with only their own and the nearest others, and DFT relaxed what the easiest of those left behind. That had no further search, so each value is an upper bound on its reaction's energy in this cell. A lone atom was taken from a modified site. Bonds and moves are net changes, since a like atom can drop into the hole. Only these products were tried.", "from_this_surface": [{"leaves_as": "GaF(g)", "its_unpaired_electrons_in_r²SCAN+rVV10": 0, "energy_eV": {"r²SCAN+rVV10": 3.21, "RPBE": 1.69, "rev-vdW-DF2": 2.23, "HSE06": 2.72}, "methods_on_the_sign": "they agree", "bonds_cut": {"F–H": 1, "As–Ga": 3, "Ga–F": 1}, "net_bonds_gained_by_the_rest": {"As–As": 1}, "its_ligands": "It had 1 of its 1 ligand, but by the net change it left 1 of those behind, and took 1 from other atoms.", "atoms_tried": 11, "largest_move_of_the_rest_Å": 1.67}, {"leaves_as": "GaF₃(g)", "its_unpaired_electrons_in_r²SCAN+rVV10": 0, "energy_eV": {"r²SCAN+rVV10": 4.12, "RPBE": 2.61, "rev-vdW-DF2": 3.52, "HSE06": 3.57}, "methods_on_the_sign": "they agree", "bonds_cut": {"As–Ga": 3, "F–H": 2, "Ga–F": 1}, "net_bonds_gained_by_the_rest": {"As–As": 1, "Ga–H": 1, "F–H": -1}, "its_ligands": "It had 1 of its 3 ligands, and took 2 from other atoms.", "atoms_tried": 8, "largest_move_of_the_rest_Å": 2.95}], "from_the_starting_surface": [{"leaves_as": "Ga(g)", "its_unpaired_electrons_in_r²SCAN+rVV10": 1, "energy_eV": {"r²SCAN+rVV10": 5.01, "RPBE": 3.89, "rev-vdW-DF2": 4.36, "HSE06": 4.7}, "methods_on_the_sign": "they agree", "bonds_cut": {"As–Ga": 3}, "net_bonds_gained_by_the_rest": {"As–As": 1}, "atoms_tried": 2, "largest_move_of_the_rest_Å": 1.27}], "gave_no_value": ["AsF₃"]}, "the_modified_layer": {"about": "All in r²SCAN+rVV10, as means over each group. For the surface's own atoms, two numbers are the values before and after the modification. Bonds are judged by distance. A back bond joins two of the starting surface's atoms, other than H and terminal groups, and counts as broken once it's 25% longer or another atom has gone into it. ICOHP (more negative for a stronger covalent bond, and not a bond energy) and the bond order ICOBI come from our DFT code's own, still provisional projection, and compare only between bonds of the same elements. Bader's charges are left out where their basins are in doubt. Löwdin's depend on the projection, and show only trends.", "added_atoms": [{"atoms": "4 F, bonded to 1 Ga and 1 H", "height_over_those_Å": 0.38, "Bader_charge_e": -0.77, "Löwdin_charge_e": -0.43, "F–Ga": {"length_Å": 1.945, "range_Å": [1.91, 1.97], "ICOHP_eV": -4.24, "ICOBI": 0.4}, "F–H": {"length_Å": 1.148, "range_Å": [1.09, 1.2], "ICOHP_eV": -5.49, "ICOBI": 0.38}}, {"atoms": "4 F, bonded to 1 H", "height_over_those_Å": 0.2, "Bader_charge_e": -0.78, "Löwdin_charge_e": -0.46, "F–H": {"length_Å": 0.955, "ICOHP_eV": -9.02, "ICOBI": 0.63}}, {"atoms": "2 F, bonded to 2 H", "height_over_those_Å": 0.63, "Bader_charge_e": -0.74, "Löwdin_charge_e": -0.4, "F–H": {"length_Å": 1.136, "range_Å": [1.08, 1.19], "ICOHP_eV": -5.72, "ICOBI": 0.4}}, {"atoms": "2 F, bonded to 1 Ga", "height_over_those_Å": 1.46, "Bader_charge_e": -0.76, "Löwdin_charge_e": -0.48, "F–Ga": {"length_Å": 1.82, "ICOHP_eV": -5.85, "ICOBI": 0.56}}, {"atoms": "4 H, bonded to 1 F", "height_over_those_Å": -0.2, "Bader_charge_e": 0.76, "Löwdin_charge_e": 0.48, "H–F": {"length_Å": 0.955, "ICOHP_eV": -9.02, "ICOBI": 0.63}}, {"atoms": "4 H, bonded to 2 F", "height_over_those_Å": 0.03, "Bader_charge_e": 0.74, "Löwdin_charge_e": 0.46, "H–F": {"length_Å": 1.142, "range_Å": [1.08, 1.2], "ICOHP_eV": -5.61, "ICOBI": 0.39}}, {"atoms": "4 H, bonded to 1 As", "height_over_those_Å": 1.2, "Bader_charge_e": -0.16, "Löwdin_charge_e": 0.07, "H–As": {"length_Å": 1.502, "ICOHP_eV": -6.21, "ICOBI": 0.94}}], "lowest_and_highest_added_atom_over_the_starting_top_Å": [0.8, 2.96], "mean_distance_to_the_nearest_like_added_atom_Å": {"H": 2.22, "F": 2.39}, "the_surface's_atoms": [{"atoms": "4 As, bonded to 1 H of the added atoms", "rise_Å": -0.32, "Bader_charge_e": [-0.63, -0.3], "change_of_Löwdin_charge_e": 0.2, "back_bonds_an_atom": {"before": 3.0, "kept": 3.0}, "kept_back_bonds": {"to": "Ga", "length_Å": [2.435, 2.45], "ICOHP_eV": [-5.25, -5.04], "ICOBI": [0.933, 0.803]}}, {"atoms": "6 Ga, bonded to 1 F of the added atoms", "rise_Å": 0.33, "Bader_charge_e": [0.68, 1.04], "change_of_Löwdin_charge_e": 0.18, "back_bonds_an_atom": {"before": 3.0, "kept": 3.0}, "kept_back_bonds": {"to": "As", "length_Å": [2.416, 2.431], "ICOHP_eV": [-5.45, -5.22], "ICOBI": [0.938, 0.836]}}], "broken_back_bonds_in_the_cell": 0, "held_by_hydrogen_bonds_alone": {"HF": 4}}, "levels_eV": {"about": "The edges are the highest filled and lowest empty levels on the mesh, from the vacuum over the top face. The whole slab's are often states of its untreated back, so the upper half's take only levels with a third or more of their weight above about the starting slab's middle, and can jump by 1 eV or more as a level crosses that share. They are a thin slab's, which may be surface states, and aren't the bulk's ionisation energy or electron affinity.", "edges": {"r²SCAN+rVV10": {"before": {"whole_slab": [-5.17, -4.08], "upper_half": [-5.17, -4.08]}, "after": {"whole_slab": [-6.2, -4.92], "upper_half": [-6.2, -4.63]}}, "HSE06": {"before": {"whole_slab": [-5.33, -3.91], "upper_half": [-5.33, -3.91]}, "after": {"whole_slab": [-6.43, -4.8], "upper_half": [-6.43, -4.45]}}}, "rise_of_the_vacuum_level_over_the_held_atoms'_potential": {"r²SCAN+rVV10": 1.0, "RPBE": 1.03, "rev-vdW-DF2": 1.05, "HSE06": 1.07}}, "other_structures": {"others_that_r²SCAN+rVV10_relaxed_to_within_0.01_to_0.2_eV_a_cell": 6, "some_with_other_sites_or_bonds (which needn't be the next lowest)": [{"r²SCAN+rVV10_energy_above_this_one_eV_a_cell": 0.0, "added_atoms": "7 H bonded to 1 F; 5 F bonded to 1 Ga; 5 H bonded to 1 As; 4 F bonded to 1 H; 3 F bonded to 1 Ga and 1 H. Broken bonds of the surface's own: 0."}, {"r²SCAN+rVV10_energy_above_this_one_eV_a_cell": 0.22, "added_atoms": "6 H bonded to 1 F; 5 F bonded to 1 H; 5 H bonded to 1 As; 4 F bonded to 1 Ga; 3 F bonded to 1 Ga and 1 H; 1 H bonded to 2 F. Broken bonds of the surface's own: 1."}]}, "structure": {"about": "Relaxed in r²SCAN+rVV10, in Cartesian Å, and without its 36 deepest atoms.", "cell": [[11.98, 0.0, 0.0], [0.0, 11.295, 0.0], [0.0, 0.0, 28.0]], "added": ["F 1.81 4.82 13.42", "F 2.12 9.42 13.28", "H 2.88 5.93 13.15", "H 0.94 8.30 13.06", "F 5.96 4.39 12.88", "F 3.54 6.56 12.88", "F 10.01 10.01 12.87", "F 0.27 7.66 12.86", "H 1.11 4.76 12.76", "H 2.79 9.69 12.66", "H 6.88 4.50 12.29", "H 10.91 10.11 12.28", "H 9.02 10.14 12.23", "H 5.03 4.41 12.19", "F 0.14 4.58 11.65", "F 3.83 10.17 11.64", "F 8.12 10.23 11.60", "F 7.83 4.59 11.60", "F 11.86 10.24 11.55", "F 4.20 4.36 11.43", "H 9.98 7.85 11.38", "H 6.01 2.16 11.37", "H 1.98 2.25 11.36", "H 2.08 7.94 11.26"], "others": ["As 6.01 7.31 10.55", "As 9.96 1.66 10.53", "Ga 0.03 5.67 10.19", "Ga 3.94 11.25 10.18", "As 9.96 6.97 10.16", "As 1.96 1.36 10.15", "As 5.99 1.28 10.15", "Ga 4.18 5.82 10.11", "As 2.05 7.00 10.10", "Ga 7.80 5.79 10.09", "Ga 11.79 0.17 10.08", "Ga 8.17 0.15 10.05", "Ga 6.00 8.37 8.34", "Ga 9.98 2.74 8.33", "As 7.99 4.21 8.24", "As 11.96 4.21 8.24", "As 4.01 4.25 8.23", "As 7.98 9.85 8.23", "As 11.97 9.89 8.23", "As 4.02 9.84 8.21", "Ga 9.99 8.47 8.20", "Ga 2.01 2.86 8.20", "Ga 5.98 2.82 8.20", "Ga 2.00 8.48 8.16"]}, "beyond_DFT": {"method": "The RPA is exact exchange and the random-phase approximation's correlation on PBEsol's orbitals, in our DFT code, as single points without spin on the r²SCAN+rVV10 structures, and rSE adds renormalised single excitations. The slabs have one shifted k-point, or 2×2 where that needed a large correction, and 10 Å or more of vacuum, and the response a cutoff of 200 eV, with our DFT code's own corrections for the mesh and that cutoff. A 2×2 mesh moved three such energies by at most 2%, and six with large corrections by 1 to 22% (about 0.02 eV at most). 400 eV moved three on Si(100) by about 1%. These values haven't been checked against measurements.", "k_mesh": "1×1", "reaction": "HF(g) → HF(surface, split or whole)", "mean_from_the_starting_surface_eV": {"RPA": -0.64, "RPA+rSE": -0.81}}, "run_times": ["r²SCAN+rVV10 relaxation of the starting surface in our DFT code, with other functionals' single points (60 atoms): 781 s on 16 vCPUs (AMD EPYC).", "r²SCAN+rVV10 relaxations of a gas in our DFT code, with other functionals' single points, 4 runs (1 to 4 atoms): 88 to 1,851 s each on 8 vCPUs (AMD EPYC, Intel Xeon).", "relaxations with the treatment undone, on the learned potential PET-MAD-S (1.6): 48 s on 16 vCPUs (Intel Xeon).", "r²SCAN+rVV10 relaxations of the surfaces that products leave behind, in our DFT code, with other functionals' single points, 4 runs (59 to 82 atoms): 2,454 to 13,113 s each on 16 vCPUs (AMD EPYC, AMD EPYC 9755, Intel Xeon, Intel Xeon 6975P-C).", "HSE06 single points in our DFT code, from r²SCAN+rVV10's states (60 atoms): 89 s on one H200.", "basin hopping on the learned potentials PET-MAD-XS and PET-MAD-S (1.6), 2 runs (84 atoms): 1,830 to 4,042 s each on 16 vCPUs (AMD EPYC).", "r²SCAN+rVV10 relaxations of a coverage's candidates in our DFT code, with other functionals' single points (84 atoms): 8,194 s on 16 vCPUs (AMD EPYC).", "relaxations with a learned potential, and not DFT, 3 runs (84 atoms): 1 to 2 s each on one shared H100.", "HSE06 single points in our DFT code, from r²SCAN+rVV10's states, 2 runs (82 to 84 atoms): 81 to 147 s each on one H100.", "the RPA on PBEsol's orbitals, in our DFT code, 2 runs (60 to 84 atoms): 60 to 63 s each on one H100.", "the RPA on PBEsol's orbitals, in our DFT code (2 atoms): 10 s on one H200."]}